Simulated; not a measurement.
{"formula": "MgCl2·H2O", "space_group": "Pnma", "property": "large polarons", "method": {"name": "r²SCAN+rVV10, by Fröhlich's model and Feynman's solution of it, from the band masses, the Born charges and the vibrations at Γ, with the response to a field in r²SCAN", "program": "dft", "known_error": "In our tests on six simple semiconductors and halides, the electrons' coupling lay within 20% of the value that follows from measurements in five (listed by Devreese, arXiv:cond-mat/0004497) and was half of it in CuCl (whose measured phonon we took from memory), and holes, edges of d or f bands and compounds of Pb, Bi or Po weren't tested."}, "notes": ["Masses are in electron masses, at the polar phonons' energy from each band edge, and α is the Fröhlich coupling. The model leaves out short-range forces, which can trap a carrier whatever its α.", "Here k is in the reciprocal vectors of the cell that is given.", "The remaining notes are on the crystal's structure and ground state.", "The gap in r²SCAN+rVV10 is typically 20 to 30% too narrow, by our tests."], "values": {"electron_frohlich_coupling": 2.31, "electron_polaron_binding_meV": 114, "electron_polaron_mass_m_e": 0.63, "hole_frohlich_coupling": null, "hole_polaron_binding_meV": null, "hole_polaron_mass_m_e": null, "mean_longitudinal_polar_phonon_meV": 48}, "structure": {"cell": {"a": 8.827, "b": 3.61, "c": 11.238}, "sites": [["Mg", "4c", 0.1839, 0.25, 0.0216], ["O", "4c", 0.3357, 0.25, 0.1531], ["H", "4c", 0.3106, 0.25, 0.2373], ["H", "4c", 0.4452, 0.25, 0.1447], ["Cl", "4c", 0.1873, 0.25, 0.4098], ["Cl", "4c", 0.4672, 0.25, 0.627]], "relaxed_in": "r²SCAN+rVV10", "starting_structure": "a measured one from the Crystallography Open Database"}, "ground_state": {"method": "r²SCAN+rVV10", "program": "dft", "energy_above_hull_meV_per_atom": 0, "magnetic_order": "none"}, "notes_on_the_results": {"notes": ["ε∞ is 2.57 and ε₀ is 5.78, and 1/ε∞ − 1/ε₀, as a mean over directions, is 0.208. The longitudinal polar modes that screen most lie between 28 and 79 meV.", "Electrons, at Γ: the conductivity mass is 0.40, and α uses ⟨√m⟩² = 0.40. Summed over the polar modes, α is 2.31, and with a mean phonon of 48 meV the length √(ħ/2mω) is 14.2 Å. The polaron is bound by 114 meV, and its mass is 0.63.", "Holes, at Γ: the conductivity mass is 0.79, and α uses ⟨√m⟩² = 2.9. Summed over the polar modes, α is 5.93, and with a mean phonon of 48 meV the length √(ħ/2mω) is 5.2 Å. The polaron is bound by 319 meV, and its mass is 7.9. With the band's anisotropy, the coupling is taken to add to the polaron's mass as α = 6.53 would in a round band. By direction and band, the masses run from about 0.55 to 10 or more, so one mass stands for them only roughly. The polaron's binding and mass are unsure, since so strongly coupled a carrier may well trap itself and hop, which a large polaron's model doesn't describe. None of these numbers for the holes counts as a value, since in some directions their band turns back short of the energy at which its mass is fitted, which can make the conductivity mass several times too light, and since in r²SCAN+rVV10 another valley at a point near k = (0, 0.19, 0.43), or a flat stretch of the band, lies within 0.05 eV of their edge, and the model leaves that out."]}, "run_times": {"this_property": ["r²SCAN+rVV10 finite-difference Γ-point phonons with their ground state (24 atoms, 32 k-points): 1.7 min on 16 vCPUs (AMD EPYC).", "r²SCAN DFPT permittivity and Born charges with their ground state (24 atoms, 32 k-points, further k-points of its own for the field's response): 19 s on 16 vCPUs (AMD EPYC).", "r²SCAN+rVV10 single point with band energies, 3 runs (24 atoms, 32 k-points): from 6 s (bands at 10 k-points) to 11 s (bands at 56 k-points) on 16 vCPUs (AMD EPYC), summing to 23 s.", "Together these used 39 vCPU-minutes."]}}